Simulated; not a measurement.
{"property": "core-level binding energies and their shifts (XPS)", "surface": "W(110), with half a layer of O in threefold hollows (2×1)", "species": "What this step leaves on the surface.", "step": "Dissociative adsorption, on W(110), with half a layer of O in threefold hollows (2×1): AlMe₃ monomer dissociates at its bond to Me", "equation": "AlMe₃ → AlMe₂* + Me*", "notation": "A star marks what is bound to the surface. Me is methyl. AlMe₃ arrives as a monomer. Such compounds can form dimers or chains, and the energies leave out what it takes to part those.", "molecules": ["AlMe₃, trimethylaluminium (TMA)"], "structure_from": "r²SCAN+rVV10 in our DFT code relaxed it, after a search with a learned potential. In that functional the step's energy is -2.45 eV, where a negative one is downhill. That doesn't show that the step occurs, and the product may have lower forms.", "series": ["Core levels after a step on several surfaces: AlMe₃ monomer dissociates at its bond to Me, changing the surface", "Core levels after a step on W(110), with half a layer of O in threefold hollows (2×1): MMe₃ dissociates at its bond to Me, changing the central atom M"], "slab": "The slab was cut from the bulk crystal, with 4 atomic layers. The lowest 2 are held at the bulk's places. Here its cell has 64 W, 8 O, Al, 3 C and 9 H in all, on 1.13 nm², which makes 0.88 of the added species per nm².", "definition": "A binding energy is the energy that takes one electron out of that atom's core shell, with the other electrons relaxed and the nuclei held, as in the main line of an X-ray photoelectron spectrum (XPS). It counts from the Fermi level. For a shift from a gas, the clean face's work function is added. A shift is this line less the other, so that a positive one is a higher binding energy. Its initial-state part is the change in the depth of the shell's Kohn–Sham level without a hole, and its final-state part is the rest, which is negative where the hole is better screened. Satellites, multiplets and vibrations are left out.", "method": "Plane-wave PAW DFT in VASP 6.6.1, in r²SCAN, RPBE and PBEsol, all on that one structure, with a cutoff of 450 eV, real-space projectors, Gaussian smearing of 0.15 eV, a Γ-centred 3×3 mesh, and the Coulomb kernel cut off across the vacuum. The PAW files are W_sv_GW, O, Al_GW, C and H. Each energy is the difference of two self-consistent total energies, with and without the hole (ΔSCF). The hole is spherical and has no spin, and the rest of the core is frozen. The runs have no spin. The electron goes to the Fermi level. Our own classical correction, for a charge and its mirror image with the calculated dipole, takes out the repulsion of the hole's periodic images. Charges are Bader's, from critic2, and count the hole's own. They're only a rough guide to a shift, since a hole makes its atom's basin swell, and the border between two atoms of one element moves easily. So a species' gain of Bader electrons overstates what the hole draws from the slab, most of all where its atom is bonded to the surface. A bond here is a distance within about 0.4 Å of the sum of two covalent radii. For H that is 0.3 Å, so a line's fragment may be named without an H that bridges to the surface.", "scale": "The calculation gives only differences, so each functional is made to match one measured line of each element, which no shift depends on: Al 2p3/2 at 72.7 eV from the Fermi level in aluminium (as given by Preobrajenski et al., 2021); C 1s at 290.84 eV in CH4 gas (as given by Wang and Chong, 2025); W 4f7/2 at 31.4 eV from the Fermi level in tungsten (as given by the X-Ray Data Booklet); O 1s at 539.9 eV in H2O gas (as given by Ozaki et al., 2016).", "known_errors": "Our lab check was on faces of metals, clean and with atoms or small molecules. r²SCAN missed 19 measured shifts of the substrate's own top atoms by 0.07 eV on average, or 20% of their mean size (RPBE by 0.06 eV and PBEsol by 0.06 eV), and by 0.1 at most, and had the right sign in 15 of the 15 of 0.2 eV or more. It missed 34 binding energies by 0.20 eV on average, or 0.05% (RPBE by 0.26 eV and PBEsol by 0.27 eV), and by 0.7 at most. In a change of those from one species or surface to another it missed by 0.29 eV, or 23% of the changes' mean size. That met our own marks. It had no case like this one, with such a species on this sort of substrate, so these values' errors may be larger. The scale of Al is set in a metallic crystal, and carries over to other materials less well. On such scales r²SCAN's binding energies of gases were off from measurements by -0.1 to +0.1 eV for Sn, -1.2 to -0.3 eV for Ti, -1.1 to -0.3 eV for Cr, +0.3 to +0.4 eV for Fe and +0.2 to +0.9 eV for Co (at most 0.3%), and no other element was tested. A distance between such a line and another element's has that error too, and shifts between like compounds should be surer. On the molecules by which we chose the PAW files, r²SCAN's shifts differed on average from those of all-electron PySCF, whose whole core relaxes, by 0.15 eV for Al (6%; 6 molecules; 0.09 eV in the final-state part alone), 0.05 eV for C (1%; 10 molecules; 0.03 eV in the final-state part alone), 0.07 eV for W (1%; 4 molecules; 0.03 eV in the final-state part alone) and 0.03 eV for O (2%; 8 molecules; 0.05 eV in the final-state part alone). In tests on Al, Cu or Ru, a line moved by 0.02 eV on average and 0.07 at most with the holes twice as far apart, at the same coverage (6 holes, in PBEsol); by 0.01 eV on average and 0.02 at most with a finer k-mesh (6 holes, in PBEsol); by 0.04 eV on average and 0.14 at most with a cutoff of 600 eV and exact projectors (6 holes, in r²SCAN). At the top of a tall species the holes' distance moved one by 0.11 eV. No thicker slab of a metal was tested. No shift of a surface species from a free molecule was checked against measurements, and such a one also has the error of the face's vacuum level. The lines are for this coverage, and include the field of the species in the other cells. In three PBEsol tests outside metals, a quarter of the coverage moved a line by 0.14 to 0.37 eV, or 14 to 27% of the species' change to the vacuum level. A line also depends on its structure: bonds 0.02 Å shorter moved one molecule's Hf 4f by 0.22 eV.", "substrate": {"about": "Its own lines are of a hole in a supercell of 64 atoms of the bulk crystal, at the slab's calculated lattice. The scales' crystals have lattices of their own, so even a pure metal's line can differ a little from the one that sets its scale.", "binding_energy_eV": {"W 4f7/2": {"r²SCAN": 31.39, "RPBE": 31.39, "PBEsol": 31.39}}, "clean_face's_work_function_eV": {"r²SCAN": 5.08, "RPBE": 4.87, "PBEsol": 5.15}, "work_function_with_the_species_in_r²SCAN_eV": 4.86}, "lines": [{"line": "Al 2p3/2", "atom": "Al1", "which_is": "Al in C2H6Al, bonded to 2 C, and to 2 O of the surface", "atoms_like_it_with_itself": 1, "bond_lengths_ang": {"C": [1.95, 1.95], "surface O": [1.89, 1.91]}, "height_over_the_clean_face's_outermost_heavy_atom_ang": 1.5, "binding_energy_eV": {"r²SCAN": 73.36, "RPBE": 73.4, "PBEsol": 73.25}, "shifts": [{"from": "free AlMe3's Al bonded to 3 C", "eV": {"r²SCAN": -0.89, "RPBE": -1.01, "PBEsol": -0.92}, "initial-state_part_in_r²SCAN_eV": 1.02, "final-state_part_in_r²SCAN_eV": -1.91}], "in_r²SCAN": {"bader_charge_without_and_with_the_hole_e": [2.34, 2.52], "species'_gain_of_bader_electrons_with_the_hole": 0.37, "correction_for_the_hole's_images_already_included_eV": -0.07}}, {"line": "C 1s", "atom": "C2", "which_is": "C in CH3, bonded to 3 H, and to 3 W of the surface", "atoms_like_it_with_itself": 1, "bond_lengths_ang": {"H": [1.1, 1.1, 1.11], "surface W": [2.26, 2.48, 2.73]}, "height_over_the_clean_face's_outermost_heavy_atom_ang": 0.7, "binding_energy_eV": {"r²SCAN": 283.9, "RPBE": 283.98, "PBEsol": 284.02}, "shifts": [{"from": "free AlMe3's C bonded to 3 H and Al", "eV": {"r²SCAN": -0.47, "RPBE": -0.58, "PBEsol": -0.38}, "initial-state_part_in_r²SCAN_eV": 2.47, "final-state_part_in_r²SCAN_eV": -2.94}], "in_r²SCAN": {"bader_charge_without_and_with_the_hole_e": [-0.56, -1.27], "species'_gain_of_bader_electrons_with_the_hole": 0.52, "correction_for_the_hole's_images_already_included_eV": -0.01}}, {"line": "C 1s", "atom": "C3", "which_is": "C in C2H6Al, bonded to 3 H and Al", "atoms_like_it_with_itself": 2, "bond_lengths_ang": {"H": [1.09, 1.09, 1.1], "Al": [1.95]}, "height_over_the_clean_face's_outermost_heavy_atom_ang": 2.5, "binding_energy_eV": {"r²SCAN": 283.2, "RPBE": 283.33, "PBEsol": 283.27}, "shifts": [{"from": "free AlMe3's C bonded to 3 H and Al", "eV": {"r²SCAN": -1.17, "RPBE": -1.23, "PBEsol": -1.13}, "initial-state_part_in_r²SCAN_eV": 0.33, "final-state_part_in_r²SCAN_eV": -1.5}], "in_r²SCAN": {"bader_charge_without_and_with_the_hole_e": [-0.74, -1.37], "species'_gain_of_bader_electrons_with_the_hole": 0.19, "range_of_the_like_atoms'_initial-state_shifts_from_this_one_eV": [0.0, 0.15], "correction_for_the_hole's_images_already_included_eV": -0.2}}, {"line": "W 4f7/2", "atom": "W4", "which_is": "surface W bonded to 2 O and 10 W, and to C of the species", "atoms_like_it_with_itself": 1, "bond_lengths_ang": {"O": [2.06, 2.11], "W": "2.64 to 3.17", "species C": [2.48]}, "height_over_the_clean_face's_outermost_heavy_atom_ang": -1.1, "binding_energy_eV": {"r²SCAN": 31.86, "RPBE": 31.82, "PBEsol": 31.82}, "shifts": [{"from": "the substrate's own line", "eV": {"r²SCAN": 0.47, "RPBE": 0.43, "PBEsol": 0.43}, "initial-state_part_in_r²SCAN_eV": 0.56, "final-state_part_in_r²SCAN_eV": -0.09}], "in_r²SCAN": {"bader_charge_without_and_with_the_hole_e": [0.76, 0.2], "correction_for_the_hole's_images_already_included_eV": 0.0}}, {"line": "O 1s", "atom": "O5", "which_is": "surface O bonded to 3 W, and to Al of the species", "atoms_like_it_with_itself": 2, "bond_lengths_ang": {"W": [2.08, 2.16, 2.24], "species Al": [1.89]}, "height_over_the_clean_face's_outermost_heavy_atom_ang": 0.2, "binding_energy_eV": {"r²SCAN": 531.07, "RPBE": 531.1, "PBEsol": 531.29}, "in_r²SCAN": {"bader_charge_without_and_with_the_hole_e": [-1.36, -0.88], "range_of_the_like_atoms'_initial-state_shifts_from_this_one_eV": [0.0, 0.15], "correction_for_the_hole's_images_already_included_eV": -0.01}}, {"line": "W 4f7/2", "atom": "W6", "which_is": "surface W bonded to O and 10 W, and to C of the species", "atoms_like_it_with_itself": 2, "bond_lengths_ang": {"O": [2.1], "W": "2.64 to 3.21", "species C": [2.26]}, "height_over_the_clean_face's_outermost_heavy_atom_ang": -1.1, "binding_energy_eV": {"r²SCAN": 31.58, "RPBE": 31.55, "PBEsol": 31.55}, "shifts": [{"from": "the substrate's own line", "eV": {"r²SCAN": 0.19, "RPBE": 0.16, "PBEsol": 0.16}, "initial-state_part_in_r²SCAN_eV": 0.28, "final-state_part_in_r²SCAN_eV": -0.09}], "in_r²SCAN": {"bader_charge_without_and_with_the_hole_e": [0.59, 0.02], "range_of_the_like_atoms'_initial-state_shifts_from_this_one_eV": [0.0, 0.06], "correction_for_the_hole's_images_already_included_eV": 0.0}}], "agreement_of_the_functionals": {"shifts_whose_sign_they_agree_on": 5, "shifts_whose_sign_they_disagree_on": 0, "their_mean_span": "0.10 eV, or 16% of the shifts' mean size"}, "clean_face's_top_atoms'_binding_energies_in_r²SCAN_eV": ["O bonded to 3 W, 0.0 Å deep: 530.49", "W bonded to 2 O and 10 W, 1.1 Å deep: 31.77", "W bonded to O and 10 W, 1.2 Å deep: 31.50", "W bonded to 14 W, 3.4 Å deep: 31.40"], "structure": {"about": "In Å, with z along the outward normal. The atoms with lines are numbered, and the rest of the species and the slab's nearest atoms follow.", "cell_ang": [[10.951, 0.0, 0.0], [-3.65, 10.325, 0.0], [0.0, 0.0, 22.0]], "atoms": ["Al1 0.00 0.00 0.00", "C2 -3.89 3.74 -0.81", "C3 1.62 0.51 0.96", "W4 -5.40 3.04 -2.65", "O5 -0.35 1.26 -1.37", "W6 -2.76 3.09 -2.65", "C -1.67 -0.58 0.83", "H -2.56 -0.13 0.40", "H -1.67 -0.35 1.90", "H -1.81 -1.67 0.75", "H -3.18 3.15 -0.21", "H -3.78 4.78 -0.46", "H -4.88 3.43 -0.44", "H 1.45 0.60 2.03", "H 2.42 -0.22 0.82", "H 2.02 1.48 0.62", "O 0.50 -1.19 -1.41", "O -6.84 3.97 -1.52", "W 1.01 0.46 -2.73", "O -1.23 3.97 -1.50", "O -5.89 1.34 -1.51", "W -1.87 0.56 -2.74", "W 0.08 3.02 -2.68", "W -3.70 5.72 -2.68", "O -2.20 6.56 -1.51", "W -1.76 4.35 -4.87", "W -6.33 5.62 -2.68", "W -6.33 1.76 -4.90", "W -3.59 1.77 -4.92", "W -4.50 4.34 -4.90", "W -4.48 0.44 -2.67", "W -8.24 3.14 -2.73", "W -7.32 0.57 -2.73", "W -7.23 4.34 -4.89", "W -0.83 5.60 -2.67", "W -0.85 1.77 -4.88", "O -4.98 -1.22 -1.53", "W -4.60 8.27 -2.72"]}, "run_times": ["the ground state of a slab in VASP, in PBEsol and then RPBE and then r²SCAN (85 atoms): 3,773 s on 16 vCPUs (Intel Xeon).", "a core hole of a slab in VASP, in PBEsol and then RPBE and then r²SCAN, 6 runs (85 atoms): 4,602 to 7,703 s each on 16 vCPUs (AMD EPYC, Intel Xeon)."]}